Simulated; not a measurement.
{"formula": "C34H30O8", "space_group": "P-1", "property": "orbital make-up of the electronic states", "method": {"name": "r²SCAN+rVV10, with Löwdin's projections of the states", "program": "our DFT code", "known_error": "In our tests on 61 crystals, our DFT code and VASP agreed within 0.05 eV on a centre and 1 point on a share nine times in ten, but another choice of orbitals often changes a share by 10 to 60% of itself, and typically moves a centre by 0.1 eV, or by 0.3 for an early metal's d and 0.7 for a metal's p."}, "notes": ["Our DFT code projects the states on free atoms' orbitals, made orthogonal by Löwdin's method, and our own script averages over energy, so counts and shares are approximate.", "A shell's centre is the mean energy of the middle 80% of its filled states, over all its element's atoms, and its marks are the means around their 10% and 90% points. Its count includes its share of the bonds, so a formally empty shell has one too.", "Energies are from the valence-band top, and states are counted down to −12 eV. A shell may have gaps between its marks, so its centre is a mean and needn't be a level. Weight in a distant band can pull a mark far out, and the centre too.", "The shares of the highest filled and the lowest empty state are means over any states that are degenerate with them. Those within 0.3 eV can differ, since a flatter band nearby can outweigh that state.", "The rest of the states lies in shells that aren't named, such as most elements' outer s, or in no orbital, as between the atoms.", "The remaining notes are on the crystal's structure and ground state.", "In a crystal of molecules, the gap in r²SCAN+rVV10 was typically 35 to 45% narrower than by G₀W₀ in our tests."], "caution": "Some of these results are doubtful; see the notes after them.", "structure": {"cell": {"a": 8.979, "b": 9.502, "c": 9.79, "alpha": 69.82, "beta": 66.05, "gamma": 65.86}, "sites": [["C", "2i", 0.0088, 0.4289, 0.3466], ["C", "2i", 0.0185, 0.0372, 0.6481], ["C", "2i", 0.0953, 0.0456, 0.7551], ["C", "2i", 0.1387, 0.2518, -0.0045], ["C", "2i", 0.1429, 0.5571, 0.608], ["C", "2i", 0.1843, 0.4168, 0.2929], ["C", "2i", 0.2348, 0.5531, 0.2267], ["C", "2i", 0.3111, 0.2697, 0.3054], ["C", "2i", 0.3276, 0.1943, 0.9764], ["C", "2i", 0.3215, 0.5306, 0.5547], ["C", "2i", 0.3916, 0.6556, 0.4843], ["C", "2i", 0.3904, 0.9011, 0.7302], ["C", "2i", 0.4068, 0.5426, 0.1771], ["C", "2i", 0.4329, 0.3745, 0.5697], ["C", "2i", 0.4506, 0.6924, 0.1127], ["C", "2i", 0.4677, 0.6045, 0.8101], ["C", "2i", 0.4834, 0.2594, 0.253], ["H", "2i", 0.0006, 0.0581, 0.8673], ["H", "2i", 0.0317, 0.0624, 0.3055], ["H", "2i", 0.0863, 0.8544, 0.3684], ["H", "2i", 0.0643, 0.3197, 0.0851], ["H", "2i", 0.0947, 0.1503, 0.0268], ["H", "2i", 0.1139, 0.3263, 0.8888], ["H", "2i", 0.1149, 0.0235, 0.537], ["H", "2i", 0.1506, 0.1417, 0.7095], ["H", "2i", 0.1396, 0.6683, 0.2147], ["H", "2i", 0.2767, 0.1622, 0.3558], ["H", "2i", 0.3075, 0.7765, 0.4729], ["H", "2i", 0.3568, 0.1242, 0.0825], ["H", "2i", 0.3339, 0.6127, 0.8489], ["H", "2i", 0.4028, 0.1236, 0.8894], ["H", "2i", 0.3809, 0.2771, 0.6222], ["O", "2i", 0.2293, 0.8976, 0.7795], ["O", "2i", 0.3451, 0.8228, 0.0995], ["O", "2i", 0.3814, 0.3335, 0.927], ["O", "2i", 0.431, 0.0208, 0.6766]], "relaxed_in": "r²SCAN+rVV10", "starting_structure": "a measured one from the Crystallography Open Database"}, "values": {"filled_shells": {"C 2p": {"electrons_per_atom": 2.7, "centre_eV": -5.15, "lower_mark_eV": -9.6, "upper_mark_eV": -1.6}, "H 1s": {"electrons_per_atom": 0.7, "centre_eV": -5.56, "lower_mark_eV": -10.1, "upper_mark_eV": -3.0}, "O 2p": {"electrons_per_atom": 4.4, "centre_eV": -4.21, "lower_mark_eV": -8.2, "upper_mark_eV": -1.5}}, "shares_within_0.3_eV_of_the_valence_band_top_percent": {"C 2p": 98, "O 2p": 1, "the rest": 1}, "shares_within_0.3_eV_of_the_conduction_band_bottom_percent": {"C 2p": 94, "O 2p": 4, "the rest": 3}, "shares_of_the_highest_filled_state_percent": {"C 2p": 99, "O 2p": 1}, "shares_of_the_lowest_empty_state_percent": {"C 2p": 95, "O 2p": 2, "the rest": 3}}, "ground_state": {"method": "r²SCAN+rVV10", "program": "our DFT code", "energy_above_hull_meV_per_atom": 224, "magnetic_order": "none"}, "notes_on_the_results": {"notes": ["What a shell has below the lowest energy that is counted, as in the 2s bands of N, O and F, is left out, so its count can be short. That limit may run through a band here, so the marks and centres of H 1s may depend on it."]}, "run_times": {"this_property": ["Our DFT code, r²SCAN+rVV10 single point with density of states (72 atoms, 36 k-points, 7×7×7 k-mesh for the density of states): 15 min on 16 vCPUs (Intel Xeon)."]}}